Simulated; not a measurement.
{"formula": "Np2O2Se", "space_group": "P-3m1", "property": "magnetic ordering temperature, exchange couplings and magnons", "method": {"name": "r²SCAN fit to collinear orders' energies, with a classical Monte Carlo", "program": "The DFT code and UppASD 6.0.2", "known_error": "Our tests had too few crystals with such spins to give its error."}, "notes": ["These values belong to the calculated collinear order, which may well not be the real one, and another order would have others.", "The couplings are from the energies of collinear orders, with the relaxed crystal held. 20 runs were made, in cells of up to 20 atoms. The k-meshes have 48 to 243 points. The order's distortion, which is averaged out of the structure, is left out of these runs too. It lowers the calculated order, so the model can understate that order's stability and its ordering temperature.", "The Curie–Weiss temperature is much rougher than an ordering temperature, and can have the wrong sign where couplings compete.", "With the same couplings, quantum spins S would have mean-field and Curie–Weiss temperatures (S + 1)/S times as large as these classical ones.", "The remaining notes are on the crystal's structure and ground state.", "A partly filled 5f shell has several states in r²SCAN, and a calculation can end in one that is up to 0.1 eV per atom above the lowest, with another gap and another ranking of the magnetic orders.", "The ground state's moments on neptunium are the spins alone, without the orbital moments that spin–orbit coupling brings. The real moments on neptunium, and their order, may be quite different, or they may vanish.", "r²SCAN puts the filled 5f levels of neptunium too high and the empty ones too low, so the real gap may be much wider than r²SCAN's, as it was by 1.5 to 2 eV in our tests of three dioxides.", "With spin–orbit coupling a gap in r²SCAN is usually too narrow, so it needn't be nearer the real one than the gap without.", "r²SCAN can choose the wrong magnetic order, or give one to a crystal that really has none."], "caution": "Some of these results are doubtful; see the notes after them.", "values": {"neel_temperature_K": null}, "structure": {"cell": {"a": 3.962, "c": 7.075}, "sites": [["Np", "2d", "1/3", "2/3", 0.2875], ["O", "2d", "1/3", "2/3", 0.6236], ["Se", "1a", 0, 0, 0]], "relaxed_in": "r²SCAN", "starting_structure": "a calculated one from the Alexandria database"}, "ground_state": {"method": "r²SCAN", "program": "dft", "energy_above_hull_meV_per_atom": 0, "magnetic_order": "antiferromagnetic", "kind_of_order_is_decided_in_this_method": false}, "notes_on_the_results": {"notes": ["The fit is too poor for any of the figures below to be given as a value. Such a misfit comes from couplings of more than two spins, from orbitals that are filled differently in different orders, or from longer couplings than could be fitted.", "They are fitted to E = −Σ J e·e over pairs of unit vectors, so a positive J favours parallel spins. There are 7 couplings, out to 6.9 Å, which take in those of longer bonds. Of the couplings, 4 are too small to tell from none, and taken as none. The fit misses the energies by 34 meV per spin, where those energies span 290 meV per spin. The spins are Np 4.0 μB, by the orders' net moments. Spin–orbit coupling is left out, and the functional describes the f moments of Np badly, so what follows may be far from the truth.", "The chief couplings in meV, each with the first atom's number of such neighbours and how their spins lie: Np–Np −31.9 (6 at 3.96 Å, 67% opposed), −18.9 (3 at 4.67 Å, 33% opposed), −16.1 (3 at 5.47 Å, opposed).", "All of one atom's couplings add up to: Np +93.1 meV. In such a sum each counts as positive where it favours this order. In the model, parallel spins lie 195 meV per spin above this order, with the structure held.", "Cooled in UppASD, the model ends in another collinear order, 19 meV per spin below this order. That gain is 28.8% of the cooled state's energy. In that state the Np–Np pairs at 4.67 Å that are parallel in this order have a mean cosine of −1.00, and the Np–Np pairs at 4.67 Å that are opposed in this order have a mean cosine of +1.00. The gain is under twice what the fit misses its own energies by, so it doesn't show which state is really lower.", "In a classical Monte Carlo (UppASD) the cooled state orders at 255 K, against 506 K in mean field. That state isn't the collinear order that was calculated. The Curie–Weiss temperature is −1150 K for these classical spins.", "The remaining notes are on the crystal's structure and ground state.", "In its magnetic order, a distortion strains the crystal by up to 0.4% and shifts atoms by up to 0.02 Å, which is averaged out in the structure that is given.", "Its orders lie further apart than couplings of spins could put them, mostly by their fillings of the 5f orbitals, so the order is in doubt."]}, "run_times": {"this_property": ["r²SCAN single point, 11 runs (spin-polarised): from 29 s (5 atoms, 243 k-points) to 7.2 min (10 atoms, 90 k-points) on 4 vCPUs, summing to 29 min.", "r²SCAN single point, 9 runs (20 atoms, spin-polarised): from 46 s to 11 min (both of those: 48 k-points) on 16 vCPUs, summing to 60 min.", "UppASD, classical Heisenberg Monte Carlo temperature scan with the model's ground state (4 spins and 24 couplings per cell, supercells of some thousands of spins): 22 s on 16 vCPUs (AMD EPYC).", "Together these used 18 vCPU-hours."]}}